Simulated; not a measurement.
{"formula": "CoNi2AuN", "space_group": "P4/mmm", "property": "Mössbauer parameters", "of": {"nucleus": "197Au"}, "method": {"name": "r²SCAN", "program": "dft", "known_error": "Those of linear gold(I) were 11 to 38% too small, and those of square-planar gold(III) up to 1.9 mm/s off, most of all where the measured one is near zero. These runs use the DFT code's usual PAW data, as the ground state did."}, "notes": ["The hyperfine field rests on the calculated magnetic order, leaves out its orbital and dipolar parts, which can be as large, and isn't given as a value. It has hardly been tested at this nucleus, and may be several times off.", "Spin–orbit coupling is left out, which can move the gradients at and beside Au. In our tests it moved some heavy elements' by next to nothing, and Bi's in Bi₂Se₃ by over half.", "The gradients are those of the magnetic state, whose order, uneven filling of the orbitals or slight distortion can give a site a gradient or an asymmetry that the structure's symmetry forbids.", "The remaining notes are on the crystal's structure and ground state.", "r²SCAN can give a metal moments that are too large, or that the real one lacks, and can choose the wrong order."], "values": {"sites": {"Au": {"isomer_shift_mm_per_s": null, "quadrupole_splitting_mm_per_s": -0.53, "Vzz_1e21_V_per_m2": -5.0, "asymmetry": 0, "Vzz_axis": "along c", "contact_hyperfine_field_T": null}}}, "structure": {"cell": {"a": 3.853, "c": 3.751}, "sites": [["Co", "1a", 0, 0, 0], ["Ni", "2e", 0, 0.5, 0.5], ["Au", "1c", 0.5, 0.5, 0], ["N", "1b", 0, 0, 0.5]], "relaxed_in": "r²SCAN", "starting_structure": "a calculated one from the Alexandria database"}, "ground_state": {"method": "r²SCAN", "program": "dft", "energy_above_hull_meV_per_atom": 10, "magnetic_order": "ferromagnetic"}, "notes_on_the_results": {"notes": ["The parameters are for atoms at rest. Velocities are for the γ ray of 77.3 keV. The splitting has the sign of eQVzz, for the ground level's tabulated quadrupole moment Q of +547 mb (Stone, IAEA, INDC(NDS)-0833, 2021).", "At Au the isomer shift comes out as +2.01 mm/s.", "At Au the calculation gives a contact hyperfine field of −66.9 T, counted as positive along the crystal's net spin moment.", "The isomer shift is against a source in Pt, from the density at the nucleus by a straight line that is fitted to the measured shifts of 12 sites. It misses those by nearly a fifth of their range, so the shift isn't given as a value."]}, "run_times": {"this_property": ["r²SCAN single point with electric field gradients (5 atoms, 6,750 k-points, spin-polarised): 2.1 min on 4 vCPUs (Intel Xeon).", "r²SCAN single point with electric field gradients on a coarser k-mesh as a check (5 atoms, 3,380 k-points, spin-polarised): 2.2 min on 4 vCPUs (Intel Xeon).", "Together these used 17 vCPU-minutes."]}}